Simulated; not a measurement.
{"formula": "Pt2Au3", "space_group": "R-3m", "property": "Mössbauer parameters", "of": {"nucleus": "197Au"}, "method": {"name": "r²SCAN", "program": "dft", "known_error": "Those of linear gold(I) were 11 to 38% too small, and those of square-planar gold(III) up to 1.9 mm/s off, most of all where the measured one is near zero."}, "notes": ["Spin–orbit coupling is left out, which can move the gradients at and beside Pt and Au. In our tests it moved some heavy elements' by next to nothing, and Bi's in Bi₂Se₃ by over half."], "caution": "Some of these results are doubtful; see the notes after them.", "values": {"sites": {"Au1": {"isomer_shift_mm_per_s": null, "quadrupole_splitting_mm_per_s": 0.16, "Vzz_1e21_V_per_m2": 1.47, "asymmetry": 0, "Vzz_axis": "along c"}, "Au2": {"isomer_shift_mm_per_s": null, "quadrupole_splitting_mm_per_s": 0.12, "Vzz_1e21_V_per_m2": 1.11, "asymmetry": 0, "Vzz_axis": "along c"}}}, "structure": {"cell": {"a": 2.843, "c": 35.481}, "sites": [["Pt", "6c", 0, 0, 0.1985], ["Au", "3a", 0, 0, 0], ["Au", "6c", 0, 0, 0.4022]], "relaxed_in": "r²SCAN", "starting_structure": "a calculated one from the Alexandria database"}, "ground_state": {"method": "r²SCAN", "program": "dft", "energy_above_hull_meV_per_atom": 25, "magnetic_order": "none"}, "notes_on_the_results": {"notes": ["The parameters are for atoms at rest. Velocities are for the γ ray of 77.3 keV. The splitting has the sign of eQVzz, for the ground level's tabulated quadrupole moment Q of +547 mb (Stone, IAEA, INDC(NDS)-0833, 2021). A site's number counts its element's sites in the structure's order.", "At Au1 the isomer shift comes out as −0.71 mm/s.", "At Au1, a coarser mesh of k-points changes the quadrupole splitting by 0.02 mm/s.", "At Au2 the isomer shift comes out as −0.85 mm/s.", "By Löwdin's projections in the DFT code, Au1's d orbitals hold 9.77 electrons, and dxy + dx²−y² − (dxz + dyz)/2 − dz² is −0.01, with z along the axis of Vzz; Au2's d orbitals hold 9.75 electrons, and dxy + dx²−y² − (dxz + dyz)/2 − dz² is +0.01, with z along the axis of Vzz. These counts move charge from anions to cations, so they compare only between sites with like neighbours, and to about 0.03 electron. A positive imbalance makes Vzz more positive, but uneven p orbitals, which aren't counted, often outweigh it.", "The isomer shift is against a source in Pt, from the density at the nucleus by a straight line that is fitted to the measured shifts of 12 sites. It misses those by nearly a fifth of their range, so the shift isn't given as a value.", "The remaining notes are on the crystal's structure and ground state.", "Another structure of this formula, one from Alexandria in space group R-3m too but with its atoms arranged differently, lies 8 meV per atom below the crystal."]}, "run_times": {"this_property": ["r²SCAN single point with electric field gradients (5 atoms, 5,400 k-points): 1.7 min on 4 vCPUs (Intel Xeon).", "r²SCAN single point with electric field gradients on a coarser k-mesh as a check (5 atoms, 2,450 k-points): 29 s on 4 vCPUs (Intel Xeon).", "r²SCAN single point (5 atoms, 1,323 k-points): 13 s on 4 vCPUs (Intel Xeon).", "Together these used 9.5 vCPU-minutes."]}}